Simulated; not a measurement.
{"formula": "K2GeSe3", "space_group": "P-1", "property": "effective masses", "method": {"name": "r²SCAN+rVV10 without spin–orbit coupling or phonons, as the bare bands' conductivity masses, averaged over each edge's carriers at 300 K", "program": "The DFT code and BoltzTraP2 26.3.1", "known_error": "In our tests against HSE06 with spin–orbit coupling, r²SCAN's mean masses were 8% off for the electrons of 12 semiconductors and 13% off for the holes of nine, which were mostly too light."}, "notes": ["A carrier's mass is the harmonic mean over directions.", "The distance to the next band is the least at one k-point, among the states within 0.1 eV of the edge.", "Coordinates of k are in the reciprocal axes of the conventional cell.", "The remaining notes are on the crystal's structure and ground state.", "The gap in r²SCAN+rVV10 is typically 20 to 30% too narrow, by our tests."], "caution": "Some of these results are doubtful; see the notes after them.", "structure": {"cell": {"a": 6.811, "b": 7.371, "c": 8.497, "alpha": 74.47, "beta": 72.64, "gamma": 66.77}, "sites": [["K", "2i", 0.1004, 0.2023, 0.1176], ["K", "2i", 0.3563, 0.5368, 0.3146], ["Ge", "2i", 0.3594, 0.0596, 0.6872], ["Se", "2i", 0.1564, 0.3874, 0.716], ["Se", "2i", 0.2761, 0.9552, 0.4705], ["Se", "2i", 0.3708, 0.8132, 0.921]], "relaxed_in": "r²SCAN+rVV10", "starting_structure": "a calculated one from the Materials Project"}, "values": {"electron_mass_mₑ": 1.3, "electron_masses_by_direction_mₑ": {"at 7° from c": 0.68, "at 19° from [11−1]": 1.7, "at 16° from [1−10]": 3.5}, "electron_density_of_states_mass_mₑ": 2.1, "effective_density_of_conduction_states_at_300_K_per_cm3": 7.6e+19, "conduction_bottom_at": "near k = (0.12, 0.5, 0)", "distance_to_the_next_conduction_band_eV": 0.56, "hole_mass_mₑ": 2.6, "hole_masses_by_direction_mₑ": {"at 22° from a": 1.2, "at 13° from [1−11]": 4.2, "at 19° from [1−1−1]": 10}, "hole_density_of_states_mass_mₑ": 5.7, "effective_density_of_valence_states_at_300_K_per_cm3": 3.4e+20, "valence_top_at": "near k = (0.02, 0.39, 0.34)", "distance_to_the_next_valence_band_eV": 0.0}, "ground_state": {"method": "r²SCAN+rVV10", "program": "dft", "energy_above_hull_meV_per_atom": 0, "magnetic_order": "none"}, "notes_on_the_results": {"notes": ["HSE06 puts the valence top at Γ, so the holes' masses may differ from these."]}, "run_times": {"this_property": ["r²SCAN+rVV10 single point with band energies, 5 runs (12 atoms, 36 k-points): from 11 s (bands at 74 k-points) to 25 s (bands at 320 k-points) on 16 vCPUs (AMD EPYC), summing to 98 s.", "r²SCAN+rVV10 single point with band energies (12 atoms, 36 k-points, bands at 2 k-points): 12 s on 4 vCPUs (AMD EPYC).", "BoltzTraP2, band interpolation and Boltzmann transport (12 atoms, 7 bands, 590 irreducible k-points): 9 s on 4 vCPUs (AMD EPYC).", "Together these used 28 vCPU-minutes."]}}